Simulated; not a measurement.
{"formula": "LiTlPo", "space_group": "P4/nmm", "property": "refractive index and optical absorption", "method": {"name": "r²SCAN+rVV10 by independent particles, moved to HSE06's gap, without excitons, local fields, phonons or spin–orbit coupling", "program": "dft", "known_error": "In our tests on 54 crystals with direct gaps over 1.2 eV, it missed the refractive index measured below the gap by 3% on average, while Abbe numbers were about a quarter too high, and absorption near the edge was often only half the measured."}, "notes": ["The onsets share the error of HSE06's gap. In our tests on 56 compounds of Tl, Pb or Bi, HSE06 without spin–orbit coupling missed the measured gap by 0.5 eV on average, and was usually too wide.", "Coordinates of k are in the reciprocal axes of the conventional cell.", "The remaining notes are on the crystal's structure and ground state.", "Nearly all the compounds of Po from which the hull is built are copies of like elements' compounds, so a missing competing phase is likelier than usual.", "The ground state's two gaps alone don't show whether spin–orbit coupling has inverted the bands.", "Without spin–orbit coupling, the gap in r²SCAN+rVV10 of a compound of Pb, Bi or Po can be far wider than the real one, as it is in PbTe and Bi₂Te₃.", "With spin–orbit coupling a gap in r²SCAN+rVV10 is usually too narrow, unless the bands are inverted, so it needn't be nearer the real one than the gap without."], "caution": "Some of these results are doubtful; see the notes after them.", "structure": {"origin_choice": 2, "cell": {"a": 4.886, "c": 7.477}, "sites": [["Li", "2a", 0.75, 0.25, 0], ["Tl", "2c", 0.25, 0.25, 0.3328], ["Po", "2c", 0.25, 0.25, 0.7862]], "relaxed_in": "r²SCAN+rVV10", "starting_structure": "a guess, made by putting other elements into another crystal's structure, with its cell estimated from like compounds, by learned potentials and a fit to DFT's volumes"}, "values": {"refractive_index_at_long_wavelengths": 3.43, "electronic_permittivity": 11.7, "refractive_index_at_589_nm": 4.99, "refractive_index_at_589_nm_by_polarisation": {"across c": 4.87, "along c": 5.24}, "birefringence_at_long_wavelengths": 0.086, "birefringence_at_589_nm": 0.372, "abbe_number": null, "onset_of_direct_absorption_at_1_per_μm_eV": 1.67, "onset_above_band_gap_eV": 0.55, "onset_of_direct_absorption_at_10_per_μm_eV": 2.01, "direct_absorption_at_589_nm_per_μm": 17, "efficiency_of_an_ideal_solar_cell_0.5_μm_thick_by_direct_absorption_percent": 17.3}, "ground_state": {"method": "r²SCAN+rVV10", "program": "dft", "energy_above_hull_meV_per_atom": 8, "magnetic_order": "none"}, "notes_on_the_results": {"notes": ["Every transition is moved up by 0.13 eV, which makes the least direct gap 1.67 eV, as in HSE06. The band gap in HSE06 is 1.12 eV, and without phonons nothing is absorbed between the two.", "The transition across r²SCAN+rVV10's least direct gap, at a point near k = (0.38, 0, 0.41), is allowed: its Kane energy 2|p|²/m is 1.47 eV, as a mean over polarisations (1.0 across c and 2.4 along c).", "The polarisations' onsets lie close together: their spread, from where one reaches 1 per μm to where all do, is 0.01 eV.", "Up to 9 eV, the mean ε₂, smoothed by 0.1 eV, has a peak of 22 at 3.0 eV.", "Light of 589 nm lies above the direct gap, so the index there is the real part of a complex one, which we haven't tested and which can change fast with the wavelength. The mean index doesn't rise from 656 nm to 486, where it is 4.51 and 4.51, so it has no Abbe number.", "Sunlight (AM1.5G) offers 43.9 mA/cm² above the band gap of 1.12 eV, of which a film 500 nm thick on a mirror, with no reflection at its front, absorbs 23.3 by direct transitions. With only the radiative loss of a perfect absorber with that gap, a film's efficiency would be 17.3%. With so indirect a gap a real film also absorbs with a phonon's help, as silicon does, and could be far more efficient.", "Spin–orbit coupling, which is left out, narrows the least direct gap by 0.57 eV, and may move the onsets by as much. A solar cell's efficiency could be far from this one."]}, "run_times": {"this_property": ["HSE06 single point with band energies (6 atoms, 108 k-points, bands at 8 k-points): 45 s on 16 vCPUs (AMD EPYC).", "r²SCAN+rVV10 single point with independent-particle optics, 2 runs (6 atoms, 96 k-points): 8 s (1 k-point for the optics, 12 empty bands) and 98 s (32 empty bands, k·p interpolation between the k-points) on 4 vCPUs (AMD EPYC).", "Together these used 19 vCPU-minutes."]}}